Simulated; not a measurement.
{"formula": "Rb2CaCdSb2", "space_group": "Ibam", "property": "Mössbauer parameters", "of": {"nucleus": "121Sb"}, "method": {"name": "r²SCAN+rVV10", "program": "dft", "known_error": "In our tests its isomer shifts missed 16 measured ones by 0.5 mm/s on average, and its quadrupole couplings missed 83 measured ones of various elements, three of them Sb's, by 10% in the median."}, "notes": ["The parameters are for atoms at rest. Velocities are for the γ ray of 37.13 keV. The coupling is eQVzz, for the ground level's tabulated quadrupole moment Q of −543 mb (Stone, IAEA, INDC(NDS)-0833, 2021).", "The isomer shift is against InSb, from the density at the nucleus by a straight line that is fitted to the measured shifts of 16 sites. In our tests that line put InSb itself at +0.47 mm/s, and not at zero. How well it ranks similar crystals hasn't been tested.", "Spin–orbit coupling is left out, which can move the gradients at and beside Sb. In our tests it moved some heavy elements' by next to nothing, and Bi's in Bi₂Se₃ by over half.", "The remaining notes are on the crystal's structure and ground state.", "The gap in r²SCAN+rVV10 is typically 20 to 30% too narrow, by our tests.", "With spin–orbit coupling a gap in r²SCAN+rVV10 is usually too narrow, so it needn't be nearer the real one than the gap without."], "values": {"sites": {"Sb": {"isomer_shift_mm_per_s": 0.91, "quadrupole_coupling_mm_per_s": 7.97, "Vzz_1e21_V_per_m2": -18.2, "asymmetry": 0.57, "Vzz_axis": "at 88° to its shortest bond (to Cd)"}}}, "structure": {"cell": {"a": 7.166, "b": 16.825, "c": 7.303}, "sites": [["Rb", "8j", 0.2361, 0.3231, 0], ["Ca", "4a", 0, 0, 0.25], ["Cd", "4b", 0.5, 0, 0.25], ["Sb", "8j", 0.2358, 0.5988, 0]], "relaxed_in": "r²SCAN+rVV10", "starting_structure": "a calculated one from the Alexandria database"}, "ground_state": {"method": "r²SCAN+rVV10", "program": "dft", "energy_above_hull_meV_per_atom": 0, "magnetic_order": "none"}, "notes_on_the_results": {"notes": ["By Löwdin's projections, Sb's valence shell holds 1.72 s and 4.56 p electrons, of which the p orbital along the axis of Vzz holds 1.59 electrons, and the two across it 1.48 each on average. These counts move charge from anions to cations, so they compare only between sites with like neighbours, and to about 0.03 electron. In our tests an imbalance of under 0.2 electron followed the gradient poorly. In a few test crystals an s electron was worth about −19 mm/s of shift, and a p electron +1."]}, "run_times": {"this_property": ["r²SCAN+rVV10 single point with electric field gradients (12 atoms, 96 k-points): 79 s on 4 vCPUs (Intel Xeon).", "r²SCAN+rVV10 single point (12 atoms, 96 k-points): 94 s on 4 vCPUs (Intel Xeon).", "Together these used 12 vCPU-minutes."]}}